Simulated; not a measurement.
{"formula": "Ba2PbB6O12", "space_group": "R-3c", "property": "band gap", "method": {"name": "HSE06, without phonons or spin–orbit coupling, but for the values that name the coupling", "program": "dft", "known_error": "In our tests on 56 compounds of Tl, Pb or Bi, HSE06 without spin–orbit coupling missed the measured gap by 0.5 eV on average, and was usually too wide."}, "notes": ["The change that spin–orbit coupling makes to the gap is from HSE06 made self-consistent with it.", "In our tests on 16 gaps under 4 eV, HSE06 with the coupling was 0.2 eV narrower than measured on average, and it can be 1 eV narrower in an ionic crystal.", "Coordinates of k are in the reciprocal axes of the conventional cell."], "values": {"band_gap_eV": 5.42, "gap_type": "indirect", "valence_top_at": "Γ", "conduction_bottom_at": "zone-boundary point k = (0, 0.5, 1)", "least_direct_gap_eV": 5.59, "least_direct_gap_at": "zone-boundary point k = (0, 0.5, 1)", "band_gap_with_spin_orbit_eV": 5.01, "least_direct_gap_with_spin_orbit_eV": 5.17}, "structure": {"cell": {"a": 7.225, "c": 37.337}, "sites": [["Ba", "12c", 0, 0, 0.1484], ["Pb", "6a", 0, 0, 0.25], ["B", "36f", 0.0389, 0.2134, 0.4599], ["O", "36f", 0.0067, 0.2638, 0.7961], ["O", "36f", 0.0372, 0.2069, 0.5413]], "relaxed_in": "r²SCAN", "starting_structure": "a calculated one from the Materials Project"}, "ground_state": {"method": "r²SCAN", "program": "dft", "energy_above_hull_meV_per_atom": 9, "band_gap_eV": 4.6, "band_gap_with_spin_orbit_eV": 4.19, "magnetic_order": "none"}, "run_times": {"this_property": ["HSE06 single point with band energies (42 atoms, 16 k-points, bands at 2 k-points): 45 s on 16 vCPUs (AMD EPYC).", "HSE06 single point (42 atoms, 16 k-points): 31 s on 16 vCPUs (AMD EPYC).", "HSE06+SOC single point (42 atoms, 16 k-points): 1.7 min on 32 vCPUs (AMD EPYC).", "Together these used 75 vCPU-minutes."]}}